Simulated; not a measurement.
{"defect": "As in place of In (an antisite)", "place": "3.5 Å into the InAs from interface 2, the lower cation-terminated (001) face of InAs under HfO₂", "stack": "HfO₂ on In-terminated InAs(001)", "series": ["As on the In site of InAs in a stack of HfO₂ on In-terminated InAs(001), by its depth at interface 2, the lower cation-terminated (001) face of InAs under HfO₂"], "model": "The clean cell has 227 atoms and is 12.2 × 12.2 Å in the plane. It repeats 16 Å of InAs and 12 Å of amorphous HfO₂, with no vacuum. The cell is a periodic stack of 16 Å of InAs(001), at its own r²SCAN lattice in the plane, and 12 Å of amorphous HfO₂, of about 9.9 g/cm³. The channel's two faces have 35 In–O and 2 In–H bonds. The film has just enough oxygen to close every shell. The learned potentials NEP89 and PET-MAD melted the film and cooled it over about 160 ps, with restraints that kept the faces' chosen bonds, the layers and a small dipole, and kept it from crystallising. It was chosen from several such quenches for a clean gap and a weak field in the channel, in r²SCAN. r²SCAN made and undid 24 defects in it, to let it settle, and relaxed its atoms and its period. A real interface has many local structures, and this is only one model.", "method": "Plane-wave PAW DFT in our DFT code, with waves that fade out about a cutoff of 510 eV and end at 561, the one k-point (¼, ¼, ¼) and 0.01 eV of Gaussian smearing. The meta-GGA r²SCAN and the screened hybrid HSE06 each relaxed all the atoms, at a fixed lattice. The learned potential PET-MAD, which knows no charge, relaxed 46 starts near this site and proposed 20 forms. Rough neutral single points, and then the relaxed states' orbitals, suggested which charges could be stable with the Fermi level between about -0.3 and 1.1 eV on HSE06's scale below. No charge past ±4 was tried, nor past ±2 in a cell that differs from the clean one only by an O atom or an added H. r²SCAN relaxed the likeliest forms, and some that were built by rule, with the charge +2, +1, 0, −1 or −2. In each charge that it held, it also relaxed any new form among the lowest two that another learned potential found from those forms and 32 or more distortions. That search had two rounds, whose starts and forms are counted together, repeats included. The second had more and other distortions, and handed up to twice as many forms to r²SCAN. HSE06 relaxed the lowest of them and further starts, with the charge +2, +1, 0, −1 or −2. Each charge's lowest state was then solved again, in every functional, with a free spin and a search for lower electronic states. A charge counts only if it stays at the defect. Its periodic images are removed by this study's own solution of Komsa and Pasquarello's model, with a Gaussian charge and a fitted dipole between layers of calculated permittivity, lined up at the far atoms. As a check, HSE06 relaxed each state again in a cell of twice the area, without that search. A layer's band edges are calculated apart, in the same functional on a k-mesh, and lined up by the potential at its inner atoms. They are the bulk material's, and lack a thin layer's confinement, though a monolayer's are those of the lone sheet. A crystal's have r²SCAN's shift from spin–orbit coupling, which nothing else has, and a glass's lie in the tails of its bands. No energy has vibrations or temperature.", "known_errors": "Against 10 measured levels of dangling bonds at Si and SiC under SiO₂, HSE06 was 0.58 eV off on average (28% of the gap). That failed our check, as it did no better between like cases than predicting no change. On Si its +1/0 levels were on average 0.31 eV too low (28%), and its 0/−1 levels 0.13 eV too high (12%). On SiC those of a C adatom over a second-layer C, which may not be the measured centre, were 2.01 eV too high (62%). Against 46 measured levels of main-group defects in bulk crystals, placed in the middle of such stacks' channels, HSE06 gave a value for 43, and was 0.13 eV off on average (7% of the gap). That missed our marks, but beat predicting no change between like cases. Against 24 measured levels of transition metals placed likewise, HSE06 was 0.18 eV off on average (13% of the gap). That passed our check. Against 9 measured levels in insulators, which are less surely assigned, HSE06 gave a value for 7, and was 0.54 eV off on average (8% of the insulator's calculated gap), mostly too low. That missed our marks, but beat predicting no change between like cases. Against 36 measured valence offsets at insulators, HSE06 was 0.73 eV off on average (36% of their size), mostly too low. That missed our marks, but beat predicting no change between like cases. HSE06's isotropic hyperfine couplings were a median of 22% from 9 measured ones. That missed our marks, but beat predicting no change between like cases. A 4×4 k-mesh moved r²SCAN's formation energies of seven defects by up to 0.03 eV (about 1%) in a stack on Si that is 12 Å wide, and a Si vacancy's by 0.18 eV (about 5%) in one of 11 Å. The search for forms had one round unless the method says two, and it can miss a lower one, above all in a glass. After one round, a harder search put some charge over 0.1 eV lower in r²SCAN in 18 of 70 random defects, by 0.55 eV on average (19% of those formation energies) and up to 1.3. After two, a third round did so in 8 of 50 others, by 0.47 eV on average (23% of those formation energies) and up to 1.0. A state with fewer than two unpaired electrons had our DFT code's light search for lower electronic states, and its standard one lowered none of 180 such states. In 139 defects, VASP's r²SCAN levels on the same structures differed by 0.02 eV on average (0.8% of the first layer's HSE06 gap).", "notes": ["In charge 0 the atoms ended in different forms in HSE06 and r²SCAN, so part of their difference is one of structure.", "At a level outside the gap of InAs, one of the two charges would in time give its carrier to those bands. It stays at the defect here, since this thin cell's gap is wider or its own atoms hold it."], "conventions": "Edges, levels and orbitals count from each functional's own valence edge of InAs, where that layer comes nearest to the defect. A formation energy has the Fermi level there, and exchanges atoms with grey As and tetragonal In. A solid element has its r²SCAN structure, with rVV10 for As, a dense k-mesh, and no spin unless it's Cr, Mn, Fe, Co or Ni. A hybrid's energy for a metal is a doubtful zero, as the program often warned there of an unstable state, and its search lowered Co and Ni by 0.1 to 0.3 eV an atom. Atoms keep their numbers in the clean stack. The near atoms' places count from the defect's centre, with z across the layers. Each is at its periodic image nearest that, so a bond may cross the cell's edge. An IAO charge is an atom's charge in our DFT code's intrinsic atomic orbitals. A distortion includes any shift of whole layers against each other, which so small a cell can exaggerate.", "the_site_in_the_clean_stack_in_HSE06": {"atoms": [{"atom": "In19", "bonds_angstrom": ["As 2.641", "As 2.662", "As 2.663", "As 2.696"], "bond_angles_degrees": [105.2, 106.6, 108.4, 108.6, 109.1, 118.6], "iao_charge": 0.26}]}, "band_edges_eV": {"HSE06": {"InAs": {"valence": 0.0, "conduction": 0.25}, "amorphous HfO₂": {"valence": -2.12, "conduction": 3.44}}, "HISS": {"InAs": {"valence": 0.0, "conduction": 0.55}, "amorphous HfO₂": {"valence": -2.59, "conduction": 3.76}}, "TASK": {"InAs": {"valence": 0.0, "conduction": 0.57}, "amorphous HfO₂": {"valence": -1.68, "conduction": 3.64}}, "r²SCAN": {"InAs": {"valence": 0.0, "conduction": -0.02}, "amorphous HfO₂": {"valence": -1.61, "conduction": 2.83}}}, "lowest held charges as the Fermi level rises through the gap of InAs": {"HSE06": ["+2"], "HISS": ["+2"], "TASK": ["+2", "+1", "0"], "r²SCAN": ["+2"]}, "charge_transition_levels": [{"charges": "+2/+1", "eV": {"HSE06": 0.59, "HISS": 0.7, "TASK": 0.23, "r²SCAN": 0.3}, "against InAs": {"over the conduction edge": ["HSE06", "HISS", "r²SCAN"], "in the gap": ["TASK"]}, "in_HSE06": {"both_charges_can_be_the_lowest": false, "mass_weighted_distortion_angstrom_root_u": 14.6, "that without the shift of the whole InAs against the rest": 13.2, "note": "The two charges differ in their bonds, so the distortion and any relaxation energy include that rebonding, which may have a barrier.", "note_on_the_distortion": "Its largest move is O104's, about 5 Å from the defect, and may be a rearrangement of the stack's own. The atoms within 5 Å of the defect give 9.2 Å√u.", "from the edges of InAs, eV": {"over_valence": 0.59, "under_conduction": -0.34}, "from the edges of amorphous HfO₂, eV": {"over_valence": 2.7, "under_conduction": 2.85}, "at the fixed atoms of charge +1": {"vertical_level_eV": 0.0, "relaxation_energy_eV": 0.59}, "eV in a cell of twice the area": 0.5}}, {"charges": "+2/0", "eV": {"HSE06": 0.52, "HISS": 0.65, "TASK": 0.35, "r²SCAN": 0.29}, "against InAs": {"over the conduction edge": ["HSE06", "HISS", "r²SCAN"], "in the gap": ["TASK"]}, "in_HSE06": {"both_charges_can_be_the_lowest": true, "mass_weighted_distortion_angstrom_root_u": 22.3, "that without the shift of the whole InAs against the rest": 19.7, "note": "The two charges differ in their bonds, so the distortion and any relaxation energy include that rebonding, which may have a barrier.", "from the edges of InAs, eV": {"over_valence": 0.52, "under_conduction": -0.28}, "from the edges of amorphous HfO₂, eV": {"over_valence": 2.64, "under_conduction": 2.91}, "eV in a cell of twice the area": 0.52}}, {"charges": "+1/0", "eV": {"HSE06": 0.46, "HISS": 0.59, "TASK": 0.48, "r²SCAN": 0.27}, "against InAs": {"over the conduction edge": ["HSE06", "HISS", "r²SCAN"], "in the gap": ["TASK"]}, "in_HSE06": {"both_charges_can_be_the_lowest": false, "mass_weighted_distortion_angstrom_root_u": 15.2, "note": "The two charges differ in their bonds, so the distortion and any relaxation energy include that rebonding, which may have a barrier.", "from the edges of InAs, eV": {"over_valence": 0.46, "under_conduction": -0.21}, "from the edges of amorphous HfO₂, eV": {"over_valence": 2.58, "under_conduction": 2.98}, "at the fixed atoms of charge +1": {"vertical_level_eV": 0.7, "relaxation_energy_eV": 0.25}, "at the fixed atoms of charge 0": {"vertical_level_eV": 0.08, "relaxation_energy_eV": 0.38}, "eV in a cell of twice the area": 0.53}}], "U = E(q+1) + E(q−1) − 2E(q), in eV, by q": {"+1": {"HSE06": -0.13, "HISS": -0.11, "TASK": 0.25, "r²SCAN": -0.03}, "0": {"r²SCAN": 0.87}}, "charge_states": [{"charge": "+2", "formation_energy_eV": {"HSE06": 1.03, "HISS": 1.07, "r²SCAN": 1.54}, "in_HSE06": {"net_spin_moment_mu_B": 0, "atoms": [{"atom": "As228", "bonds_angstrom": {"As30": 2.501, "As16": 2.517, "As27": 2.526}, "bond_angles_degrees": [104.0, 104.2, 112.3], "iao_charge": 0.11}, {"atom": "In5", "bonds_angstrom": {"O109": 2.093, "O218": 2.304, "As13": 2.712, "As10": 2.736}, "bond_angles_degrees": [87.4, 91.1, 97.7, 121.6, 129.1, 129.5], "iao_charge": 0.78, "iao_charge_in_the_clean_stack": 0.83}, {"atom": "O104", "bonds_angstrom": {"As9": 1.798, "Hf222": 1.997}, "bond_angles_degrees": [135.7], "iao_charge": -0.8, "iao_charge_in_the_clean_stack": -0.81}, {"atom": "Hf120", "bonds_angstrom": {"O157": 2.043, "O190": 2.109, "O218": 2.122, "O121": 2.137, "O124": 2.162, "O202": 2.315}, "iao_charge": 1.66, "iao_charge_in_the_clean_stack": 1.58}, {"atom": "O152", "bonds_angstrom": {"Hf148": 2.073, "Hf137": 2.081, "Hf141": 2.162}, "bond_angles_degrees": [98.0, 107.4, 153.8], "iao_charge": -0.77, "iao_charge_in_the_clean_stack": -0.79}], "new_bonds_angstrom": {"In5–O218": 2.3, "As9–O104": 1.8, "As16–As228": 2.52, "As27–As228": 2.53, "As30–As228": 2.5}, "broken_bonds_angstrom": {"In5–O104": 2.97, "Hf120–O152": 2.87}, "largest_move_of_a_host_atom_angstrom": {"within 5 Å": 0.82, "beyond": 1.14}, "included_correction_for_periodic_images_eV": 0.14, "near_atoms_angstrom": {"As228": [0.0, 0.0, -0.02], "As30": [-1.5, -1.34, 1.48], "As27": [1.34, 1.44, 1.57], "As16": [-1.27, 1.66, -1.42], "As9": [1.96, -2.04, -2.04], "In4": [2.94, 0.41, -2.42], "In33": [0.06, -2.95, 3.05], "In24": [-2.99, 3.02, 0.12], "In22": [-3.15, -2.88, -0.06], "In36": [2.98, -0.02, 3.15], "In20": [3.08, 3.07, 0.28], "In8": [-3.32, 0.6, -2.8], "In40": [-3.05, 0.08, 3.16], "In35": [-0.06, 3.09, 3.15], "In18": [3.22, -3.1, 0.05], "O107": [1.79, 1.69, -3.73], "As11": [1.56, 4.52, -1.22], "As13": [-4.71, -1.32, -1.61], "O104": [3.14, -2.81, -3.16], "As10": [4.87, -4.46, -1.55], "Hf222": [3.2, -3.19, -5.12], "O109": [-4.4, -3.19, -4.51], "O124": [4.07, 0.79, -6.12], "In5": [6.1, -2.83, -3.37], "O218": [5.06, -2.22, -5.33], "O202": [-4.63, -1.53, -7.04], "O190": [-5.63, 0.96, -6.39], "Hf120": [5.42, -0.74, -6.82], "O121": [3.64, -1.05, -7.96], "Hf137": [5.08, 2.42, -6.9], "O152": [4.95, 1.37, -8.69], "O157": [5.84, -1.05, -8.79], "Hf141": [4.28, -0.26, -9.94], "Hf148": [-5.8, 2.12, -9.95]}}, "change of HSE06's formation energy in a cell of twice the area, eV": 0.07, "higher_forms_without_the_electronic_search": {"r²SCAN": [{"eV_higher": 0.29, "net_spin_moment_mu_B": 0, "new_bonds_angstrom": {"As9–As228": 2.51, "As16–As228": 2.54, "As27–As228": 2.54, "As30–As228": 2.5}}, {"eV_higher": 0.39, "net_spin_moment_mu_B": 0, "new_bonds_angstrom": {"In4–O104": 2.24, "As9–As228": 2.53, "As16–As228": 2.54, "As27–As228": 2.52, "As30–As228": 2.51}, "broken_bonds_angstrom": {"In4–O107": 2.96}}, {"eV_higher": 0.66, "net_spin_moment_mu_B": 0, "new_bonds_angstrom": {"In5–O218": 2.3, "As9–O104": 1.8, "As16–As228": 2.53, "As27–As228": 2.52, "As30–As228": 2.51}, "broken_bonds_angstrom": {"In5–O104": 2.99, "Hf120–O152": 2.89}}]}}, {"charge": "+1", "formation_energy_eV": {"HSE06": 1.62, "HISS": 1.77, "r²SCAN": 1.84}, "in_HSE06": {"net_spin_moment_mu_B": 1, "atoms": [{"atom": "As228", "bonds_angstrom": {"As30": 2.532, "As9": 2.567, "As27": 2.614, "As16": 2.649}, "bond_angles_degrees": [105.8, 107.1, 107.5, 108.8, 110.8, 116.8], "iao_charge": 0.25}], "new_bonds_angstrom": {"As9–As228": 2.57, "As16–As228": 2.65, "As27–As228": 2.61, "As30–As228": 2.53}, "largest_move_of_a_host_atom_angstrom": {"within 5 Å": 0.13, "beyond": 0.09}, "hirshfeld_spins": {"As16": 0.22, "As27": 0.15, "As9": 0.14, "As30": 0.09}, "hyperfine_couplings_MHz": [{"atom": "As228", "isotope": "As-75", "isotropic": 2416.3, "principal_values": [2395.1, 2415.1, 2438.6]}, {"atom": "As27", "isotope": "As-75", "isotropic": 221.7, "principal_values": [169.9, 172.5, 322.7]}, {"atom": "As16", "isotope": "As-75", "isotropic": 162.6, "principal_values": [83.0, 85.1, 319.6]}, {"atom": "As9", "isotope": "As-75", "isotropic": 158.6, "principal_values": [107.6, 109.6, 258.7]}], "localised_orbitals": [{"eV": 0.07, "spin": "up", "filling": 1.0, "share_on_the_near_atoms": 0.73, "largest_shares": {"As16": 0.17, "As27": 0.13, "As9": 0.12, "As228": 0.1}}, {"eV": 0.66, "spin": "down", "filling": 0.0, "share_on_the_near_atoms": 0.69, "largest_shares": {"As16": 0.15, "As9": 0.11, "As27": 0.11, "As228": 0.09}}], "included_correction_for_periodic_images_eV": 0.05, "near_atoms_angstrom": {"As228": [-0.03, -0.07, 0.03], "As27": [1.48, 1.35, 1.62], "As9": [1.39, -1.63, -1.43], "As16": [-1.32, 1.63, -1.54], "As30": [-1.45, -1.52, 1.54], "In4": [2.93, 0.3, -2.41], "In24": [-2.98, 2.97, 0.07], "In22": [-3.11, -2.99, 0.0], "In35": [-0.01, 3.0, 3.13], "In20": [3.13, 2.98, 0.27], "In40": [-3.0, 0.0, 3.15], "In18": [3.14, -3.07, 0.06], "In33": [0.11, -3.08, 3.12], "In8": [-3.38, 0.58, -2.81], "In36": [3.06, -0.09, 3.21], "O107": [1.79, 1.69, -3.7], "As11": [1.56, 4.43, -1.18]}}, "change of HSE06's formation energy in a cell of twice the area, eV": -0.01, "higher_forms_without_the_electronic_search": {"HSE06": [{"eV_higher": 0.07, "net_spin_moment_mu_B": 1, "new_bonds_angstrom": {"In4–O104": 2.22, "As9–As228": 2.62, "As16–As228": 2.63, "As27–As228": 2.57, "As30–As228": 2.54}, "broken_bonds_angstrom": {"In4–O107": 3.09}}], "r²SCAN": [{"eV_higher": 0.04, "net_spin_moment_mu_B": 1, "new_bonds_angstrom": {"In4–O104": 2.23, "As9–As228": 2.62, "As16–As228": 2.64, "As27–As228": 2.58, "As30–As228": 2.55}, "broken_bonds_angstrom": {"In4–O107": 3.04}}, {"eV_higher": 0.8, "net_spin_moment_mu_B": 1, "new_bonds_angstrom": {"As9–As228": 2.49, "As16–As228": 2.52, "As30–As228": 2.51}}, {"eV_higher": 0.96, "net_spin_moment_mu_B": 1, "new_bonds_angstrom": {"As9–As228": 2.51, "As27–As228": 2.51, "As30–As228": 2.48}}]}}, {"charge": "0", "formation_energy_eV": {"HSE06": 2.07, "HISS": 2.37, "r²SCAN": 2.12}, "in_HSE06": {"net_spin_moment_mu_B": 0, "atoms": [{"atom": "As228", "bonds_angstrom": {"As30": 2.551, "As27": 2.583, "As16": 2.618, "As9": 2.775}, "bond_angles_degrees": [102.1, 102.2, 108.4, 111.1, 115.3, 116.7], "iao_charge": 0.23}, {"atom": "In1", "bonds_angstrom": {"O105": 2.144, "O103": 2.148, "As14": 2.591, "As9": 2.62}, "bond_angles_degrees": [74.9, 94.2, 107.8, 111.8, 127.1, 137.0], "iao_charge": 0.7, "iao_charge_in_the_clean_stack": 0.76}, {"atom": "O193", "bonds_angstrom": {"Hf146": 1.996, "Hf115": 2.025}, "bond_angles_degrees": [109.7], "iao_charge": -0.79, "iao_charge_in_the_clean_stack": -0.81}, {"atom": "In4", "bonds_angstrom": {"H108": 1.742, "O104": 2.201, "As9": 2.591, "As12": 2.689}, "bond_angles_degrees": [85.8, 90.2, 93.3, 121.3, 128.4, 140.0], "iao_charge": 0.55, "iao_charge_in_the_clean_stack": 0.5}, {"atom": "O107", "bonds_angstrom": {"Hf185": 1.918, "In3": 2.046}, "bond_angles_degrees": [139.9], "iao_charge": -0.77, "iao_charge_in_the_clean_stack": -0.77}], "new_bonds_angstrom": {"In4–O104": 2.2, "As9–As228": 2.78, "As16–As228": 2.62, "As27–As228": 2.58, "As30–As228": 2.55}, "broken_bonds_angstrom": {"In1–O193": 3.0, "In4–O107": 3.21}, "largest_move_of_a_host_atom_angstrom": {"within 5 Å": 0.99, "beyond": 0.33}, "localised_orbitals": [{"eV": 0.13, "spin": "both", "filling": 1.0, "share_on_the_near_atoms": 0.68, "largest_shares": {"As9": 0.17, "As16": 0.14, "As228": 0.11, "As27": 0.09}}], "included_correction_for_periodic_images_eV": 0.0, "near_atoms_angstrom": {"As228": [0.0, 0.0, 0.0], "As30": [-1.41, -1.47, 1.54], "As27": [1.44, 1.34, 1.68], "As16": [-1.35, 1.69, -1.47], "As9": [1.53, -1.88, -1.35], "In20": [3.14, 2.75, 0.18], "In22": [-3.0, -3.0, 0.01], "In24": [-3.02, 2.98, 0.08], "In40": [-2.98, -0.02, 3.16], "In4": [3.42, -0.62, -2.61], "In33": [0.12, -3.07, 3.1], "In35": [0.01, 3.01, 3.18], "In8": [-3.34, 0.61, -2.81], "In36": [3.06, -0.12, 3.2], "In18": [3.21, -3.21, 0.14], "O107": [1.75, 1.82, -3.86], "As11": [1.51, 4.29, -1.12], "In3": [0.45, 3.3, -3.32], "In1": [0.43, -3.79, -2.77], "As12": [4.72, 1.44, -1.48], "As14": [-1.54, -4.75, -1.4], "O193": [-1.51, -2.37, -4.56], "H108": [3.7, 0.2, -4.12], "Hf185": [2.11, 0.64, -5.33], "O104": [4.26, -2.47, -3.45], "Hf146": [0.1, -1.98, -5.68], "O105": [1.01, -3.68, -4.83], "O103": [1.27, -5.72, -3.21], "Hf115": [-3.19, -1.88, -5.58]}}, "change of HSE06's formation energy in a cell of twice the area, eV": 0.06, "higher_forms_without_the_electronic_search": {"HSE06": [{"eV_higher": 0.04, "net_spin_moment_mu_B": 0, "new_bonds_angstrom": {"As9–As228": 2.62, "As16–As228": 2.7, "As27–As228": 2.68, "As30–As228": 2.56}}], "r²SCAN": [{"eV_higher": 0.04, "net_spin_moment_mu_B": 0, "new_bonds_angstrom": {"As9–As228": 2.49, "As16–As228": 2.51, "As30–As228": 2.51}}, {"eV_higher": 0.19, "net_spin_moment_mu_B": 0, "new_bonds_angstrom": {"In4–O104": 2.27, "As9–As228": 2.5, "As16–As228": 2.51, "As30–As228": 2.51}, "broken_bonds_angstrom": {"In4–O107": 2.98}}, {"eV_higher": 0.42, "net_spin_moment_mu_B": 0, "new_bonds_angstrom": {"As16–As228": 2.53, "As27–As228": 2.52, "As30–As228": 2.5}, "broken_bonds_angstrom": {"In1–O193": 2.96}}, {"eV_higher": 0.51, "net_spin_moment_mu_B": 0, "new_bonds_angstrom": {"As9–As228": 2.5, "As27–As228": 2.51, "As30–As228": 2.48}}, {"eV_higher": 0.55, "net_spin_moment_mu_B": 0, "new_bonds_angstrom": {"In4–As228": 2.92, "As9–As228": 2.53, "As16–As228": 2.5, "As27–As228": 2.54}}]}}], "to_add_to_HSE06's_formation_energies_eV": {"with In from InAs that is in equilibrium with the element As": -0.72, "with As from InAs that is in equilibrium with the element In": 0.72}, "HSE06's levels beyond that range, without the electronic search, eV": {"0/−1": 1.39, "0/−2": 1.25}, "agreement_of_the_functionals": {"formation_energies_of_one_sign": "3 of 3"}, "run_times": ["r²SCAN relaxation in our DFT code (227 atoms): 196 s on 16 vCPUs (AMD EPYC).", "search of the defect's forms with the learned potential PET-MAD, 2 runs (227 atoms): 163 to 224 s each on 16 vCPUs (AMD EPYC).", "r²SCAN single point with a search for lower states in our DFT code (227 atoms): 218 s on 32 vCPUs (AMD EPYC).", "r²SCAN rough single points on the proposed forms in our DFT code, 6 runs (227 atoms): 101 to 1,011 s each on 16 vCPUs (AMD EPYC 9755, Intel Xeon).", "r²SCAN relaxation in our DFT code, 32 runs (227 atoms): 15 to 43 s each on one H100.", "relaxations with a learned potential, and not DFT, 10 runs (227 atoms): 5 to 14 s each on one shared H100.", "r²SCAN single point with a search for lower states in our DFT code, 5 runs (227 atoms): 22 to 42 s each on one H100.", "HSE06 relaxation in our DFT code (227 atoms): 31 s on one H200.", "HSE06 single point with a search for lower states in our DFT code (227 atoms): 84 s on one H200.", "HSE06 relaxation in our DFT code, 11 runs (227 to 454 atoms): 26 to 189 s each on one H100.", "HSE06 single point with a search for lower states in our DFT code, 6 runs (227 atoms): 75 to 88 s each on one H100.", "HISS single point with a search for lower states in our DFT code, 3 runs (227 atoms): 92 to 138 s each on one H100.", "HISS single point with a search for lower states in our DFT code (227 atoms): 124 s on one H200.", "TASK single point with a search for lower states in our DFT code, 3 runs (227 atoms): 22 to 38 s each on one H100.", "TASK single point with a search for lower states in our DFT code (227 atoms): 225 s on 32 vCPUs (AMD EPYC).", "HSE06 relaxation in our DFT code (454 atoms): 1,822 s on 60 vCPUs (AMD EPYC)."]}